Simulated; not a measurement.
{"material": "amorphous Al₀.₇Si₀.₃N₁.₁ on GaN", "family": "amorphous insulators on GaN and silicon carbide", "design": {"channel": "GaN", "host": "Al", "guest": "Si", "share": 0.3, "nitrogen": 1}, "what": "one cell of amorphous Al₀.₇Si₀.₃N₁.₁", "formula": "Al49N77Si21", "method": "Quenched from the melt with the learned potential PET-MAD, which also gave the vibrations, and relaxed with its cell in r²SCAN (our DFT code). The gap with vibrations is from one snapshot, so its difference from the gap at rest is noisy. A gap is at Γ. It passes over one filled level for every 20 anions, and up to as many empty ones that are spread over fewer than ten atoms. Our DFT code is version 0.2.0, and VASP is version 6.6.1, in our patched build r10. PET-MAD gives forces in two ways, as the gradient of its energy and by a quicker direct prediction, which needn't agree with it. This cell was quenched with the gradient, and the glasses in the method's own check against measurements with the direct forces. The optical permittivity is from r²SCAN in VASP.", "check_against_measurements": {"summary": "Barriers for holes were compared with 18 photoemission values from three groups, mostly of simple oxides on GaN. A change of insulator within one group's values was 0.63 eV off, against 1.03 eV for predicting no change, but among the metal oxides alone it was hardly better than predicting no change. Barriers for electrons failed the same check (1.6 eV off, no better than no change), and oxynitrides, the interface's own dipole and the other properties are unchecked.", "properties": {"barrier for holes": {"bar": "missed, with an error in a change of 0.63 eV, where 0.5 was allowed and predicting no change gives 1.03", "least_change_taken_as_resolved": "0.65 eV"}}, "failed": {"barrier for electrons": "an error in a change of 1.63 eV, against a bar of 0.50 and 1.60 for predicting no change"}}, "known_limit": "Against 12 measured cases on GaN and SiC, ten of this method's conduction edges were within about 0.8 eV, as often high as low. MgO's was about 3 eV too low, and that of an oxide of Al and Ti 1.5 eV too high. So a change in the barrier for electrons between insulators was no better than predicting none.", "caveats": ["By our own rule, a cell is partly crystallised if its cations' strongest Bragg peak is over half a perfect crystal's. Glassy ones have 0.15 to 0.4 of it, and some lie between.", "The hybrid's gaps of these glasses can miss those of real films by about 2 eV either way. Silica's is 9.9 eV against a measured 8.9 (Afanas'ev and Stesmans, 2000), and MgO's barriers on GaN are 2.3 eV for holes and 0.1 for electrons, against a measured 1.2 and 2.8 (Supardan and colleagues, 2019)."], "quench_ps": 13.8, "partly_crystallised": false, "density_g_cm3": 2.944, "optical_permittivity_zz": 4.09, "gap_ev": {"r2scan": 2.995, "hse06": 3.78, "dielectric_dependent_pbe0": 4.47, "dielectric_dependent_pbe0_with_vibrations": 4.074}, "cations": {"Al": {"anions_around": 3.98, "median_bond_angstrom": 1.89}, "Si": {"anions_around": 4.0, "median_bond_angstrom": 1.743}}, "largest_force_left_ev_angstrom": 0.049, "structure_from_learned_potential": {"lattice_angstrom": [[11.924, 0.0, 0.0], [0.0, 11.924, 0.0], [0.0, 0.0, 11.924]], "sites_fractional": [["Al", 0.5662, 0.416, 0.6754], ["Si", 0.0377, 0.4895, 0.8055], ["N", 0.4115, 0.2544, 0.9813], ["N", 0.4222, 0.8701, 0.8641], ["N", 0.0443, 0.535, 0.9404], ["N", 0.6467, 0.9461, 0.2476], ["N", 0.0327, 0.7194, 0.6815], ["N", 0.5887, 0.2903, 0.7625], ["Al", 0.6618, 0.6547, 0.6669], ["N", 0.7936, 0.7341, 0.3049], ["N", 0.9838, 0.7442, 0.0817], ["Al", 0.038, 0.8544, 0.7439], ["N", 0.554, 0.6684, 0.9405], ["Si", 0.6631, 0.9746, 0.7594], ["N", 0.2904, 0.7136, 0.7221], ["N", 0.9152, 0.1397, 0.8769], ["N", 0.9908, 0.1043, 0.6215], ["Si", 0.6435, 0.3997, 0.3909], ["Al", 0.5392, 0.2878, 0.9088], ["Al", 0.9954, 0.2696, 0.8971], ["Si", 0.1078, 0.8145, 0.084], ["N", 0.0131, 0.7507, 0.3448], ["Al", 0.8952, 0.0623, 0.738], ["N", 0.2467, 0.1287, 0.5848], ["Al", 0.3795, 0.871, 0.3493], ["N", 0.4026, 0.5725, 0.165], ["N", 0.0546, 0.972, 0.0286], ["N", 0.6705, 0.8618, 0.8603], ["Al", 0.3371, 0.725, 0.1648], ["Al", 0.7773, 0.2207, 0.8531], ["Al", 0.017, 0.9783, 0.1828], ["Al", 0.7479, 0.8361, 0.5756], ["Al", 0.5513, 0.5426, 0.8499], ["N", 0.4402, 0.4998, 0.7416], ["Al", 0.5391, 0.9907, 0.5299], ["Al", 0.893, 0.4617, 0.4601], ["N", 0.9059, 0.5493, 0.1764], ["N", 0.7969, 0.7306, 0.6926], ["N", 0.8881, 0.938, 0.2443], ["N", 0.7404, 0.109, 0.7345], ["Si", 0.7716, 0.9921, 0.1951], ["Al", 0.6596, 0.784, 0.2409], ["N", 0.7801, 0.9944, 0.0309], ["N", 0.7583, 0.4925, 0.3641], ["Al", 0.0297, 0.6385, 0.4432], ["N", 0.5361, 0.7173, 0.7216], ["Al", 0.4202, 0.4364, 0.0474], ["Al", 0.1353, 0.1147, 0.0695], ["Al", 0.1402, 0.0218, 0.603], ["Si", 0.7668, 0.5039, 0.2072], ["N", 0.2918, 0.4927, 0.3824], ["Si", 0.9123, 0.6492, 0.6567], ["N", 0.7468, 0.3792, 0.1497], ["N", 0.9154, 0.1425, 0.3835], ["Al", 0.3445, 0.1527, 0.6993], ["Al", 0.9968, 0.2676, 0.6173], ["N", 0.5627, 0.055, 0.8186], ["Al", 0.1753, 0.5781, 0.0188], ["Al", 0.8092, 0.2686, 0.2265], ["Al", 0.1404, 0.8345, 0.3521], ["N", 0.2856, 0.2982, 0.7692], ["Al", 0.5134, 0.9768, 0.1699], ["N", 0.368, 0.2677, 0.4405], ["Al", 0.7619, 0.6413, 0.4225], ["Al", 0.9252, 0.9983, 0.9478], ["N", 0.1331, 0.2463, 0.9814], ["Si", 0.5318, 0.7756, 0.8469], ["N", 0.5633, 0.4321, 0.9655], ["N", 0.165, 0.9301, 0.7235], ["Si", 0.2322, 0.2367, 0.4947], ["N", 0.6431, 0.9315, 0.6294], ["N", 0.4817, 0.1425, 0.2066], ["N", 0.9089, 0.91, 0.8158], ["Si", 0.5914, 0.1571, 0.7239], ["Al", 0.3135, 0.4578, 0.817], ["Al", 0.2827, 0.2066, 0.9044], ["Al", 0.1578, 0.4613, 0.4591], ["Al", 0.2013, 0.3657, 0.059], ["N", 0.1441, 0.2175, 0.3864], ["N", 0.8925, 0.6095, 0.5169], ["Si", 0.295, 0.6343, 0.4377], ["Al", 0.6213, 0.144, 0.295], ["N", 0.3298, 0.3372, 0.1578], ["Si", 0.4478, 0.0085, 0.8844], ["N", 0.1474, 0.8914, 0.2047], ["Si", 0.6691, 0.6623, 0.0265], ["Al", 0.8086, 0.779, 0.8375], ["Si", 0.6695, 0.9032, 0.0011], ["Al", 0.2909, 0.8546, 0.7708], ["N", 0.6583, 0.7046, 0.517], ["N", 0.4216, 0.6343, 0.5099], ["Si", 0.6783, 0.1067, 0.0458], ["N", 0.7065, 0.2703, 0.3597], ["N", 0.1416, 0.4763, 0.1592], ["Si", 0.0134, 0.4559, 0.2324], ["Al", 0.2836, 0.9723, 0.1794], ["Al", 0.8841, 0.8448, 0.3684], ["Si", 0.5318, 0.5758, 0.2374], ["N", 0.5628, 0.377, 0.5186], ["N", 0.028, 0.4902, 0.3758], ["N", 0.0402, 0.3337, 0.7624], ["Si", 0.0217, 0.2098, 0.31], ["N", 0.5429, 0.1067, 0.4217], ["Al", 0.4137, 0.6439, 0.6698], ["Si", 0.1728, 0.3589, 0.7062], ["N", 0.5464, 0.6981, 0.3133], ["N", 0.2875, 0.0974, 0.0895], ["Al", 0.4264, 0.4208, 0.4231], ["N", 0.2168, 0.7227, 0.0613], ["Al", 0.9263, 0.7048, 0.2203], ["N", 0.4804, 0.8651, 0.4622], ["N", 0.6766, 0.7923, 0.0845], ["N", 0.0991, 0.9645, 0.4493], ["Al", 0.2899, 0.4702, 0.23], ["Si", 0.3832, 0.2053, 0.1149], ["N", 0.0757, 0.1134, 0.2164], ["N", 0.922, 0.5334, 0.7383], ["N", 0.5339, 0.4522, 0.3144], ["N", 0.8569, 0.9081, 0.5015], ["N", 0.2856, 0.4728, 0.9687], ["Al", 0.5041, 0.2274, 0.5117], ["N", 0.8291, 0.3642, 0.8956], ["Al", 0.7103, 0.3704, 0.0072], ["N", 0.1724, 0.5014, 0.7425], ["N", 0.8833, 0.3363, 0.5439], ["Al", 0.7991, 0.4984, 0.8202], ["Al", 0.952, 0.0261, 0.483], ["N", 0.6682, 0.5172, 0.7394], ["N", 0.6698, 0.2202, 0.9684], ["N", 0.735, 0.1348, 0.1803], ["Si", 0.5252, 0.7281, 0.4555], ["N", 0.5635, 0.0058, 0.0261], ["N", 0.7935, 0.6365, 0.9391], ["N", 0.4021, 0.8699, 0.1865], ["N", 0.3084, 0.0156, 0.3315], ["N", 0.2773, 0.7465, 0.346], ["N", 0.336, 0.0801, 0.8367], ["N", 0.9592, 0.3202, 0.2425], ["Al", 0.4061, 0.1336, 0.3472], ["N", 0.4877, 0.1316, 0.6287], ["Al", 0.9325, 0.6117, 0.0174], ["Al", 0.1665, 0.0669, 0.3531], ["Al", 0.8222, 0.2353, 0.454], ["N", 0.6575, 0.5852, 0.1526], ["Al", 0.1686, 0.6475, 0.6676], ["N", 0.1698, 0.6119, 0.5144], ["N", 0.1553, 0.3434, 0.5646]]}, "structure_after_r2scan": {"lattice_angstrom": [[11.789, 0.126, -0.0], [0.126, 11.888, 0.08], [-0.0, 0.08, 12.036]], "sites_fractional": [["Al", 0.5683, 0.4156, 0.6756], ["Si", 0.0393, 0.4917, 0.8066], ["N", 0.4122, 0.2544, 0.9814], ["N", 0.4217, 0.871, 0.8642], ["N", 0.0458, 0.5397, 0.939], ["N", 0.6464, 0.9462, 0.245], ["N", 0.031, 0.7208, 0.677], ["N", 0.5954, 0.2905, 0.7653], ["Al", 0.6618, 0.6546, 0.6672], ["N", 0.7928, 0.7337, 0.3041], ["N", 0.9844, 0.7442, 0.0827], ["Al", 0.0369, 0.8526, 0.7435], ["N", 0.5531, 0.6667, 0.9389], ["Si", 0.663, 0.9735, 0.7589], ["N", 0.2886, 0.7128, 0.7236], ["N", 0.9153, 0.139, 0.8753], ["N", 0.9892, 0.1022, 0.6203], ["Si", 0.6444, 0.3984, 0.3909], ["Al", 0.5398, 0.2892, 0.9089], ["Al", 0.9908, 0.2719, 0.8956], ["Si", 0.1067, 0.8186, 0.0836], ["N", 0.0129, 0.7498, 0.3436], ["Al", 0.8962, 0.0618, 0.7393], ["N", 0.2467, 0.1281, 0.5871], ["Al", 0.3813, 0.8704, 0.3479], ["N", 0.401, 0.5738, 0.1652], ["N", 0.0555, 0.9723, 0.0312], ["N", 0.6694, 0.8604, 0.8609], ["Al", 0.3353, 0.7272, 0.1655], ["Al", 0.7735, 0.2214, 0.8498], ["Al", 0.0187, 0.9813, 0.1849], ["Al", 0.7466, 0.8356, 0.5745], ["Al", 0.5511, 0.5421, 0.849], ["N", 0.4411, 0.4988, 0.7414], ["Al", 0.5379, 0.9894, 0.5307], ["Al", 0.8945, 0.4604, 0.4588], ["N", 0.9057, 0.55, 0.1762], ["N", 0.7952, 0.7316, 0.6926], ["N", 0.8896, 0.9373, 0.243], ["N", 0.7403, 0.1073, 0.7338], ["Si", 0.7719, 0.9904, 0.1917], ["Al", 0.6577, 0.7833, 0.2394], ["N", 0.7785, 0.9928, 0.0308], ["N", 0.759, 0.4913, 0.3637], ["Al", 0.0285, 0.6384, 0.4431], ["N", 0.535, 0.7184, 0.7214], ["Al", 0.4206, 0.4376, 0.0467], ["Al", 0.1353, 0.1179, 0.0691], ["Al", 0.1407, 0.0208, 0.6042], ["Si", 0.767, 0.5029, 0.2074], ["N", 0.293, 0.4941, 0.381], ["Si", 0.9113, 0.649, 0.6554], ["N", 0.7479, 0.379, 0.1496], ["N", 0.9156, 0.1407, 0.3816], ["Al", 0.3431, 0.1537, 0.7016], ["Al", 0.9971, 0.2658, 0.6186], ["N", 0.5625, 0.0552, 0.8191], ["Al", 0.1767, 0.583, 0.0167], ["Al", 0.8089, 0.2665, 0.2285], ["Al", 0.1403, 0.8323, 0.3524], ["N", 0.2878, 0.3001, 0.7685], ["Al", 0.5114, 0.9785, 0.1684], ["N", 0.3677, 0.2671, 0.4395], ["Al", 0.7612, 0.6407, 0.4214], ["Al", 0.9258, 0.9973, 0.9473], ["N", 0.1319, 0.2503, 0.9813], ["Si", 0.5316, 0.775, 0.8458], ["N", 0.5639, 0.432, 0.9661], ["N", 0.1632, 0.9302, 0.7265], ["Si", 0.2325, 0.2357, 0.4956], ["N", 0.6413, 0.9308, 0.631], ["N", 0.4828, 0.1424, 0.2072], ["N", 0.9083, 0.9074, 0.8181], ["Si", 0.5918, 0.1579, 0.725], ["Al", 0.3129, 0.459, 0.8163], ["Al", 0.2822, 0.2101, 0.9043], ["Al", 0.1596, 0.4624, 0.4587], ["Al", 0.2004, 0.3687, 0.0583], ["N", 0.1438, 0.2158, 0.3891], ["N", 0.8924, 0.6078, 0.5173], ["Si", 0.2965, 0.6344, 0.4375], ["Al", 0.623, 0.1391, 0.2958], ["N", 0.3312, 0.3392, 0.1566], ["Si", 0.4473, 0.009, 0.8864], ["N", 0.1478, 0.8895, 0.206], ["Si", 0.6671, 0.6616, 0.0264], ["Al", 0.8087, 0.7763, 0.8371], ["Si", 0.6676, 0.9027, 0.9999], ["Al", 0.29, 0.8524, 0.7748], ["N", 0.6588, 0.7033, 0.5177], ["N", 0.4222, 0.6342, 0.5117], ["Si", 0.6762, 0.1067, 0.0465], ["N", 0.706, 0.2679, 0.3588], ["N", 0.1417, 0.4786, 0.159], ["Si", 0.0144, 0.457, 0.2333], ["Al", 0.2818, 0.9739, 0.1816], ["Al", 0.8818, 0.8444, 0.3664], ["Si", 0.5304, 0.5759, 0.2377], ["N", 0.5634, 0.3756, 0.5184], ["N", 0.0291, 0.491, 0.375], ["N", 0.0405, 0.333, 0.761], ["Si", 0.0224, 0.2099, 0.3108], ["N", 0.5445, 0.1053, 0.4227], ["Al", 0.4138, 0.644, 0.6705], ["Si", 0.1727, 0.3598, 0.7049], ["N", 0.5461, 0.6967, 0.3146], ["N", 0.2885, 0.0982, 0.0907], ["Al", 0.4269, 0.4186, 0.4223], ["N", 0.2184, 0.727, 0.0581], ["Al", 0.927, 0.705, 0.2201], ["N", 0.4809, 0.865, 0.4617], ["N", 0.6729, 0.7912, 0.0836], ["N", 0.1017, 0.9616, 0.4514], ["Al", 0.2903, 0.4713, 0.2294], ["Si", 0.3833, 0.2059, 0.1145], ["N", 0.0783, 0.1149, 0.2173], ["N", 0.9217, 0.5346, 0.7397], ["N", 0.5338, 0.4517, 0.3145], ["N", 0.8547, 0.9071, 0.4981], ["N", 0.2856, 0.4746, 0.967], ["Al", 0.5051, 0.226, 0.5114], ["N", 0.8323, 0.362, 0.8973], ["Al", 0.7121, 0.3688, 0.0083], ["N", 0.1721, 0.502, 0.741], ["N", 0.8822, 0.3345, 0.5425], ["Al", 0.8001, 0.4987, 0.8228], ["Al", 0.952, 0.0234, 0.483], ["N", 0.6695, 0.5163, 0.7395], ["N", 0.6712, 0.2203, 0.9692], ["N", 0.7353, 0.1343, 0.1794], ["Si", 0.5253, 0.7268, 0.4561], ["N", 0.5594, 0.0073, 0.0236], ["N", 0.7934, 0.6354, 0.9396], ["N", 0.4027, 0.8702, 0.1869], ["N", 0.3105, 0.0165, 0.3308], ["N", 0.2797, 0.7461, 0.3445], ["N", 0.3335, 0.0821, 0.8387], ["N", 0.959, 0.3223, 0.245], ["Al", 0.4065, 0.1343, 0.3469], ["N", 0.4873, 0.1354, 0.6309], ["Al", 0.9328, 0.613, 0.0191], ["Al", 0.1675, 0.0655, 0.3568], ["Al", 0.8234, 0.2339, 0.4536], ["N", 0.6556, 0.5848, 0.1527], ["Al", 0.1685, 0.6483, 0.6652], ["N", 0.1704, 0.6125, 0.5137], ["N", 0.1558, 0.3447, 0.5643]]}, "run_times": ["r²SCAN and HSE06 on the channel's crystal in our DFT code (4 atoms): 11 s on 16 vCPUs (Intel Xeon).", "melt and quench of the insulator on the channel with PET-MAD, 10 runs (321 atoms): 716 to 3,220 s each on 16 vCPUs (AMD EPYC, Intel Xeon).", "r²SCAN relaxation of the stack in our DFT code, 10 runs (411 atoms): 316 to 1,146 s each on 16 vCPUs (Intel Xeon).", "melt, quench and vibrations of the glass with PET-MAD, on its energy's gradient, 6 runs (147 atoms): 5,078 to 6,105 s each on 4 vCPUs (AMD EPYC).", "r²SCAN relaxation of the glass in our DFT code, 6 runs (147 atoms): 90 to 313 s each on 16 vCPUs (AMD EPYC, Intel Xeon).", "levels of the glass in our DFT code, once with HSE06 and twice with dielectric-dependent PBE0, 6 runs (147 atoms): 158 to 411 s each on 16 vCPUs (AMD EPYC, Intel Xeon)."]}